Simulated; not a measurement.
{"formula": "La4RhSn", "space_group": "C2/c", "property": "optical response and colour of a metal", "method": {"name": "r²SCAN", "program": "dft", "known_error": "In our tests on 21 metals, its reflectance near 633 nm missed the measured one by 4 percentage points in the median, but by 19 to 28 in copper, TiN and AuAl₂, and in an earlier test by 38 in VN."}, "notes": ["The spectrum is that of independent particles, without local fields or spin–orbit coupling. The free electrons' damping isn't calculated, but taken as 0.1 eV. The transitions between bands are smeared by 0.1 eV, and their lifetimes, which would smooth peaks and dips, are left out.", "A reflectance is a flat surface's at normal incidence, and the colour is that of its mirror reflection in daylight. They and ε are means over polarisations. The film is free-standing and has that mean ε, and the sunlight is AM1.5G. The sphere is far smaller than the wavelength, and a value for a range is a mean over photon energy.", "r²SCAN misplaces the f levels of La, so the transitions from or to them are unreliable.", "The lowest plasmon is taken as the first energy at which ε₁ rises through zero with an ε₂ under 2, or under 5 if that zero is sharp. The strongest peak of energy loss can lie far higher. Over 8 eV ε₁ often grazes zero, so the plasmon can be many eV wide, and another zero could have counted. Its energy hasn't been tested against measurement."], "values": {"unscreened_plasma_energy_of_free_electrons_eV": 2.14, "least_unscreened_plasma_energy_over_polarisations_eV": 1.44, "polarisation_of_plasmon_and_onset": "in the direction in which the crystal conducts best", "lowest_plasmon_eV": 11.84, "interband_onset_eV": null, "reflectance_percent": {"450 nm": 49, "550 nm": 53, "633 nm": 56, "650 nm": 56}, "permittivity_at_633_nm": {"ε1": -1.1, "ε2": 22}, "interband_ε2": {"0.5 eV": 58, "0.75 eV": 47, "1 eV": 37, "1.25 eV": 27, "1.5 eV": 23, "2 eV": 21, "3 eV": 14, "5 eV": 6.9}, "plasmonic_quality_−ε1/ε2_at_633_nm": 0.05, "colour_CIELAB": {"L*": 78, "a*": 1, "b*": 4, "C*": 4}, "sunlight_absorbed_by_an_opaque_piece_percent": 44, "daylight_through_a_10_nm_film_percent": 25, "width_of_hyperbolic_range_eV": 0.0, "absorption_of_a_small_sphere_in_water_um2_per_um3": {"400 to 700 nm": 16, "700 to 1350 nm": 5.1}, "mean_interband_ε2_from_800_to_2500_nm": 37}, "structure": {"cell": {"a": 16.003, "b": 6.004, "c": 8.237, "beta": 105.41}, "sites": [["La", "8f", 0.0785, 0.1451, 0.936], ["La", "8f", 0.1768, 0.3779, 0.6348], ["Rh", "4c", 0.25, 0.25, 0], ["Sn", "4e", 0, 0.356, 0.25]], "relaxed_in": "r²SCAN", "starting_structure": "a calculated one from the Alexandria database"}, "ground_state": {"method": "r²SCAN", "program": "dft", "energy_above_hull_meV_per_atom": 94, "magnetic_order": "none"}, "notes_on_the_results": {"notes": ["The free electrons' plasma energy is 2.14 eV (2.8 at 3° from a, 2.0 along b and 1.4 nearly perpendicular to the ab plane). The plasmon is given for light polarised in the direction in which the crystal conducts best. With the transitions between bands, the lowest plasmon lies at 11.84 eV, where that polarisation's ε₁ rises through zero and ε₂, with the free electrons' part, is 0.60.", "For light polarised in the direction in which the crystal conducts best, the ε₂ of the transitions between bands is already over 1 at 0.3 eV, the lowest energy that is looked at, so no onset is given. A clear window, in which it stays under 1 just above the plasmon, is looked for only where the plasmon lies under 5 eV.", "At 633 nm, by axis, ε is −4.6 + 20i at 21° from a, −0.73 + 22i along b and 2.0 + 23i at 36° from c. Depending on the polarisation, the reflectance runs from 54 to 58%, a contrast of 4 points.", "The absorption of a small sphere of it in water has no strong, clear peak between 0.5 and 5 eV, but rises to 78 μm² per μm³ by 5 eV. The sphere's plasmon needs ε₁ near −3.5 and a small ε₂.", "From 0.3 eV, the lowest energy that is looked at, to 2.15 eV, ε₁ is negative for one polarisation and positive for another, and that is the widest of several such stretches. But to count as hyperbolic it has to be larger in size than ε₂ in both, and no such range is 0.05 eV wide. Within that stretch it comes nearest at 0.30 eV, where ε is −43 + 122i at 3° from a and 23 + 62i nearly perpendicular to the ab plane."]}, "run_times": {"this_property": ["r²SCAN single point with independent-particle optics (12 atoms, 200 k-points, 100-point k-mesh for the optics, 284 bands, k·p interpolation between the k-points): 2.8 min on 16 vCPUs (Intel Xeon)."]}}